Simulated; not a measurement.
{"formula": "Sr2Cu4BiSb3", "space_group": "P-4m2", "property": "optical response and colour of a metal", "method": {"name": "r²SCAN", "program": "dft", "known_error": "In our tests on 21 metals, its reflectance near 633 nm missed the measured one by 4 percentage points in the median, but by 19 to 28 in copper, TiN and AuAl₂, and in an earlier test by 38 in VN."}, "notes": ["The spectrum is that of independent particles, without local fields or spin–orbit coupling. The free electrons' damping isn't calculated, but taken as 0.1 eV. The transitions between bands are smeared by 0.1 eV, and their lifetimes, which would smooth peaks and dips, are left out.", "A reflectance is a flat surface's at normal incidence, and the colour is that of its mirror reflection in daylight. They and ε are means over polarisations. The film is free-standing and has that mean ε, and the sunlight is AM1.5G. The sphere is far smaller than the wavelength, and a value for a range is a mean over photon energy. The dip is the lowest clear local minimum from 390 to 750 nm, and its place is only rough.", "r²SCAN puts the filled d bands of Cu too high, so any transitions from them begin too low, in a true metal by some tenths of an eV.", "The lowest plasmon is taken as the first energy at which ε₁ rises through zero with an ε₂ under 2, or under 5 if that zero is sharp. The strongest peak of energy loss can lie far higher. Over 8 eV ε₁ often grazes zero, so the plasmon can be many eV wide, and another zero could have counted. Its energy hasn't been tested against measurement."], "values": {"unscreened_plasma_energy_of_free_electrons_eV": 4.61, "least_unscreened_plasma_energy_over_polarisations_eV": 2.31, "polarisation_of_plasmon_and_onset": "across c", "lowest_plasmon_eV": 13.05, "interband_onset_eV": null, "reflectance_percent": {"450 nm": 50, "550 nm": 42, "633 nm": 34, "650 nm": 31}, "permittivity_at_633_nm": {"ε1": 12, "ε2": 6.4}, "dip_in_reflectance": {"wavelength_nm": 670, "reflectance_percent": 30}, "interband_ε2": {"0.5 eV": 28, "0.75 eV": 18, "1 eV": 11, "1.25 eV": 6.1, "1.5 eV": 4.1, "2 eV": 7.5, "3 eV": 16, "5 eV": 6.6}, "colour_CIELAB": {"L*": 70, "a*": -3, "b*": -8, "C*": 9}, "sunlight_absorbed_by_an_opaque_piece_percent": 49, "daylight_through_a_10_nm_film_percent": 31, "width_of_hyperbolic_range_eV": 0.56, "absorption_of_a_small_sphere_in_water_um2_per_um3": {"400 to 700 nm": 12, "700 to 1350 nm": 9.7}, "mean_interband_ε2_from_800_to_2500_nm": 12}, "structure": {"cell": {"a": 4.591, "c": 10.899}, "sites": [["Sr", "2g", 0, 0.5, 0.2319], ["Cu", "1a", 0, 0, 0], ["Cu", "1b", 0.5, 0.5, 0], ["Cu", "2g", 0, 0.5, 0.6387], ["Bi", "1c", 0.5, 0.5, 0.5], ["Sb", "1d", 0, 0, 0.5], ["Sb", "2g", 0, 0.5, 0.8727]], "relaxed_in": "r²SCAN", "starting_structure": "a calculated one from the Alexandria database"}, "ground_state": {"method": "r²SCAN", "program": "dft", "energy_above_hull_meV_per_atom": 37, "magnetic_order": "none"}, "notes_on_the_results": {"notes": ["The free electrons' plasma energy is 4.61 eV (5.4 across c and 2.3 along c). The plasmon is given for light polarised across c, where the crystal conducts best. That polarisation's ε₁ first rises through zero at 1.75 eV, but with an ε₂ of 5.0 that is too damped to count as a plasmon. With such a loss a zero counts only if its width is under a fifth of its energy, and this one's width is 0.38 eV. The lowest zero that is sharp, or has little loss, is the plasmon at 13.05 eV.", "Up to 8 eV, the mean ε₂ of the transitions between bands has a local peak of 19 at 2.7 eV. For light polarised across c, the ε₂ of the transitions between bands is already over 1 at 0.3 eV, the lowest energy that is looked at, so no onset is given. A clear window, in which it stays under 1 just above the plasmon, is looked for only where the plasmon lies under 5 eV.", "At 633 nm, by axis, ε is 5.5 + 6.4i across c and 24 + 6.4i along c. Depending on the polarisation, it reflects 28% across c and 45% along c, a contrast of 17 points.", "Between 0.5 and 5 eV, a small sphere of it in water absorbs with its most prominent peak at 1.64 eV, where its cross-section for each volume is 23 μm² per μm³ and ε is −3.0 + 5.1i for the polarisation that absorbs most. By 5 eV that cross-section has risen further, to 78. The sphere's plasmon needs ε₁ near −3.5 and a small ε₂.", "From 0.99 eV to 1.55 eV the crystal is hyperbolic: ε₁ is negative for one polarisation and positive for another, and in both larger in size than ε₂. The loss matters least at 1.20 eV, where ε is −19 + 11i across c and 8.0 + 2.8i along c. Its lower end is set by the positive ε₁, and just beyond it ε is 4.0 + 4.3i along c. Its upper end is set by the negative ε₁, and just beyond it ε is −5.3 + 5.5i across c."]}, "run_times": {"this_property": ["r²SCAN single point with independent-particle optics (10 atoms, 256 k-points, 128-point k-mesh for the optics, 155 bands, k·p interpolation between the k-points): 2.1 min on 4 vCPUs (AMD EPYC)."]}}